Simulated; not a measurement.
{"formula": "Cs2SiSe4", "space_group": "C2/m", "property": "Seebeck coefficient against doping and temperature", "of": {"carriers": "electrons"}, "method": {"name": "Boltzmann equation at a constant relaxation time, on HSE06's bands with spin–orbit coupling, as our own script fitted them to its levels and r²SCAN's", "program": "The DFT code and BoltzTraP2 26.3.1", "known_error": "In our only tests with gaps over 1 eV in r²SCAN, on three oxides and TiCoSb, whose gaps reach 2.2 eV, it fell short of all 14 measured coefficients, typically by a third. Our checks add no k-points between the lines that a note describes, so a value can occasionally be off by several times what they show, above all where many bands cross near an edge, as in a supercell."}, "notes": ["Each mass is that of one parabolic band with as many electrons and the same conductivity or Seebeck coefficient.", "The values without an axis are for grains of all orientations side by side. In so low a symmetry the axes are the conductivity's principal ones, which are found anew at each doping and temperature.", "While one sign of carrier conducts, the coefficient depends on how the relaxation time changes with energy, and not on its length. The second set of values has scattering in proportion to the density of states, which in doped crystals missed measurements by more, nearly always falling short, and sometimes had the wrong sign.", "The highest power factor is sought among the dopings of 10¹⁷ to 10²¹ per cm³ that give the coefficient the carriers' own sign, and leave the Fermi level within 0.5 eV of the gap.", "Doping only moves the Fermi level in the static crystal's bands, which is crude at 10²¹ per cm³. Phonon drag and polarons are left out, and whether the crystal can be so doped or so heated isn't calculated.", "The remaining notes are on the crystal's structure and ground state.", "The gap in r²SCAN+rVV10 is typically 20 to 30% too narrow, by our tests."], "values": {"net_doping_per_cm3": [1e+18, 1e+19, 1e+20, 1e+21], "seebeck_coefficient_microvolt_per_K": {"300 K": [-586, -388, -194, -38], "600 K": [-656, -458, -260, -71], "900 K": [-692, -494, -296, -97]}, "seebeck_coefficient_with_scattering_by_density_of_states_microvolt_per_K": {"300 K": [-549, -350, -153, 4], "600 K": [-613, -415, -217, -26], "900 K": [-656, -457, -259, -60]}, "seebeck_coefficient_by_axis_microvolt_per_K": {"best conducting": {"300 K": [-591, -393, -201, -55], "600 K": [-668, -469, -273, -83], "900 K": [-702, -503, -305, -105]}, "second": {"300 K": [-573, -375, -180, -17], "600 K": [-640, -442, -244, -56], "900 K": [-680, -482, -284, -87]}, "third": {"300 K": [-610, -412, -210, 3], "600 K": [-651, -452, -252, -47], "900 K": [-681, -482, -283, -81]}}, "conductivity_over_relaxation_time_1e18_per_ohm_m_s": {"300 K": [0.016, 0.16, 1.5, 9.1], "600 K": [0.011, 0.11, 1.0, 6.6], "900 K": [0.007, 0.07, 0.67, 4.7]}, "conductivity_over_relaxation_time_by_axis_1e18_per_ohm_m_s": {"best conducting": {"300 K": [0.023, 0.23, 2.3, 16], "600 K": [0.017, 0.17, 1.7, 12], "900 K": [0.012, 0.12, 1.1, 8.4]}, "second": {"300 K": [0.019, 0.19, 1.8, 8.5], "600 K": [0.012, 0.12, 1.1, 6.1], "900 K": [0.0071, 0.071, 0.68, 4.4]}, "third": {"300 K": [0.0047, 0.047, 0.49, 2.5], "600 K": [0.0035, 0.034, 0.33, 1.8], "900 K": [0.0022, 0.021, 0.21, 1.3]}}, "fermi_level_above_the_conduction_band_bottom_eV": {"300 K": [-0.12, -0.06, 0.01, 0.13], "600 K": [-0.3, -0.18, -0.05, 0.1], "900 K": [-0.5, -0.32, -0.14, 0.06]}, "conductivity_mass_in_electron_masses": {"300 K": [1.8, 1.8, 1.9, 3.1], "600 K": [2.6, 2.6, 2.7, 4.3], "900 K": [4.0, 4.0, 4.2, 6.0]}, "seebeck_mass_in_electron_masses": {"300 K": [2.0, 2.0, 2.0, 1.3], "600 K": [1.8, 1.8, 1.7, 1.2], "900 K": [1.6, 1.6, 1.5, 1.2]}, "highest_power_factor_over_relaxation_time_1e10_W_per_m_K2_s": {"300 K": 5.8, "600 K": 8.0, "900 K": 7.5}, "doping_at_that_power_factor_per_cm3": {"300 K": 1e+20, "600 K": 2e+20, "900 K": 3e+20}, "seebeck_coefficient_at_that_power_factor_microvolt_per_K": {"300 K": -170, "600 K": -190, "900 K": -197}, "gap_of_these_bands_eV": 2.85}, "structure": {"cell": {"a": 15.162, "b": 7.577, "c": 10.027, "beta": 121.97}, "sites": [["Cs", "4i", 0.0878, 0, 0.3522], ["Cs", "4i", 0.3407, 0, 0.2186], ["Si", "4i", 0.3435, 0, 0.7997], ["Se", "4i", 0.1869, 0, 0.7687], ["Se", "4i", 0.3731, 0, 0.6072], ["Se", "8j", 0.0887, 0.2554, 0.0361]], "relaxed_in": "r²SCAN+rVV10", "starting_structure": "a measured one from the Crystallography Open Database"}, "ground_state": {"method": "r²SCAN+rVV10", "program": "dft", "energy_above_hull_meV_per_atom": 0, "magnetic_order": "none"}, "notes_on_the_results": {"notes": ["The bands are r²SCAN's, corrected by a fit to HSE06's own levels at 36 k-points. Near the edges the fit misses a point that is left out of it by about 4 meV, on average.", "The bands have a gap of 2.85 eV, against a gap of 2.24 eV in r²SCAN with spin–orbit coupling.", "Within 0.3 eV of their bottom, the conduction bands have minima at the zone-boundary point k = (1, 0, −0.5) (one valley), at the zone-boundary point k = (0, 0, 0.5) (one valley, 0.20 eV higher) and at the zone-boundary point k = (1, 0, −0.5) (one valley, 0.26 eV higher). Here k is in the reciprocal axes of the conventional cell. Valleys with a barrier of under 15 meV between them count as one. Where two bands cross, the interpolation can make the crossing look like a valley.", "The sums count the calculated bands' states within 1.2 eV of the band edges, with BoltzTraP2's limit on the Fermi function's argument (fd._FD_XMAX) set to 60. For the second set, our script finds the mean squared velocity at each energy in bins of 0.005 meV, on up to eight randomly shifted k-meshes.", "BoltzTraP2 interpolated the bands from 269 k-points that symmetry leaves distinct, and misses further points near the edges by about 1 meV. The crystal's lattice planes lie up to 8.5 Å apart, so each k-point near a band edge was put on a line of 16 across the zone, at right angles to those planes. As a check, the sums were repeated with lines of half as many, and with a Fourier series that is smoother from one line to the next, each time with other random shifts. That changes the given tables of Seebeck coefficients and conductivities by 1% or less, with a coefficient's size taken as at least 86 μV/K and at most 500."]}, "run_times": {"this_property": ["r²SCAN single point (14 atoms, 24 k-points): 12 s on 4 vCPUs (AMD EPYC).", "r²SCAN single point (14 atoms, 96 k-points): 11 s on 16 vCPUs (AMD EPYC).", "r²SCAN single point with band energies, 2 runs (14 atoms, 24 k-points): 15 s (bands at 60 k-points) and 17 s (bands at 38 k-points) on 16 vCPUs (AMD EPYC).", "r²SCAN single point with band energies (14 atoms, 24 k-points, bands at 10 k-points): 18 s on 4 vCPUs (AMD EPYC).", "r²SCAN+SOC single point with band energies, 4 runs (14 atoms, 24 k-points): from 19 s (bands at 6 k-points) to 42 s (bands at 32 k-points) on 16 vCPUs, summing to 2.2 min.", "Gaussian-process model of a hybrid's correction to the bands, 3 runs: 2 s each on 4 vCPUs (AMD EPYC), summing to 6 s.", "HSE06+SOC single point with band energies, 4 runs (14 atoms, 12 k-points, light settings): from 76 s (bands at 6 k-points) to 2.3 min (bands at 9 k-points) on 32 vCPUs (Intel Xeon), summing to 7.3 min.", "r²SCAN+SOC single point with band energies, 2 runs (14 atoms, 24 k-points): 90 s (bands at 90 k-points) and 2.1 min (bands at 89 k-points) on 16 vCPUs (Intel Xeon).", "BoltzTraP2, band interpolation and Boltzmann transport, 3 runs (14 atoms, 15 bands): from 14 s to 15 s (both of those: 269 irreducible k-points) on 4 vCPUs (AMD EPYC), summing to 44 s.", "BoltzTraP2, band interpolation and search for valleys (14 atoms, 15 bands, 96 irreducible k-points): 2 s on 4 vCPUs (AMD EPYC).", "Together these used 5.7 vCPU-hours."]}}